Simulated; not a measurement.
{"material": "amorphous SiO₂/largely crystalline HfO₂ with an oxide layer of 50% Ta and 50% V", "family": "dipole layers between amorphous silica and largely crystalline hafnia", "design": {"dopant": "Ta", "codopant": "V", "share": 50}, "added_cations_1e14_per_cm2": {"Ta": 3.63, "V": 3.63}, "method": "Learned potentials made this structure. NEP89 quenched the two films, and PET-MAD relaxed them, and then, with every mass set to 25 u, melted the middle of the stack at 5000 K, held it at 3200 K for 4.5 ps, cooled it to 1400 K in 9 ps and then to 100 K, and relaxed it. r²SCAN at 500 eV (PAW, Γ point, dipole correction) then relaxed it for up to 12 steps, towards 0.12 eV/Å. Atoms tagged 0 stayed where the potentials put them, and those tagged 2 moved as one body. The undoped stacks' and crystalline oxides' values were calculated beforehand in the DFT code, with the same PAW files. A threshold shift is the vacuum step of a blank, which is the same stack with a layer of HfO₂, less this stack's.", "check_against_measurements": "This method missed its check: for six elements, differences between mean shifts were 0.32 V off, where 0.25 was allowed and predicting no change gives 0.44. That supports a large change's direction, and not its size. The other quantities are unchecked. No measured shift was compared for V.", "limits": "There is no silicon channel, gate metal or fixed charge, and the layer was put at the interface by hand. The potentials have no explicit long-range electrostatics. PET-MAD's energies favour large dipoles more than r²SCAN's do, so it probably exaggerates differences between layers. The slab's free faces can set its gap. The melt's height is fixed by an assumed volume for each oxide, which the added thickness mostly repeats.", "note": "This is one small glass. Its step scatters from glass to glass by 0.6 to 1.2 V, depending on the layer, so only the mean of many is a prediction. A state's shares are as the DFT code divides it among the atoms, and another division would give other shares.", "zero_of_the_shifts": "The blank only adds HfO₂ to HfO₂, which should shift nothing, yet its vacuum step lies 0.26 ± 0.05 V from that of the stack with no layer, for an unknown cause. So the zero of these shifts is unsure by about that much, and those from the blank were mostly more negative than the measured ones.", "threshold_shift_of_all_cells_V": {"mean": -0.324, "standard_error": 0.056, "cells": 124, "mean_from_the_stack_with_no_layer": -0.07}, "r2SCAN": {"vacuum_step_hafnia_less_silica_eV": -0.823, "slab_gap_eV": 1.474, "highest_filled_state_shares": {"Si": 0.0, "O": 0.95, "Hf": 0.05, "Ta": 0.0, "V": 0.0}, "lowest_empty_state_shares": {"Si": 0.0, "O": 0.25, "Hf": 0.03, "Ta": 0.01, "V": 0.72}, "threshold_shift_V": -1.094, "largest_force_left_eV_per_angstrom": 0.085, "dopants": {"Ta": {"effective_coordination_number": 4.83, "oxygen_bond_angstrom": 1.93, "share_of_its_oxygens_on_Si": 0.1, "share_of_its_oxygens_on_Hf": 0.6}, "V": {"effective_coordination_number": 4.05, "oxygen_bond_angstrom": 1.743, "share_of_its_oxygens_on_Si": 0.22, "share_of_its_oxygens_on_Hf": 0.5}}, "Si_O_Si_bridges": 44, "oxygens_on_one_Si": 8, "O_O_bonds": 0}, "structure_from_the_learned_potentials": {"cell_angstrom": [10.5, 10.5, 30.0], "elements": "Si Si O O Si O Si O O O O O Si O O O Si O O O O Si O O Si O O O O O Si O O O O O O Si O O Si O O O Si O O O O O O Si O Si O O O Si O Si Si O Si Si Si Si Si O Si O Si O O O O Hf O Hf O O Hf O O Hf Hf Hf O Hf Hf O Hf O O O O O O O O Hf Hf O O O Hf Hf O Hf O O O O O Hf O O Hf Hf O O O Hf O O O O O Hf O O O Hf Hf O O O O Hf Hf Hf O O O O Ta O O O O V O Ta O V O O V O V O O O O O Ta O O Ta O O O O", "tags": "1110110010101001010011110011100110001110111001110010000001111010000001102221222211111211211112222121222122122211211222111121112111222122112121211111111111111111111111111111", "positions_angstrom": [[10.002, 7.768, 11.69], [9.891, 4.804, 11.346], [9.411, 7.736, 10.176], [8.092, 8.083, 7.94], [0.24, 2.982, 9.203], [8.872, 8.399, 12.669], [3.524, 4.917, 7.966], [3.116, 3.634, 7.021], [1.664, 3.722, 14.565], [4.098, 6.416, 5.474], [3.779, 4.732, 12.365], [0.769, 2.7, 6.045], [3.05, 1.584, 11.948], [2.774, 8.664, 6.444], [2.64, 6.227, 7.607], [7.507, 1.615, 10.159], [5.498, 5.743, 6.106], [0.157, 4.458, 9.92], [1.29, 6.825, 5.518], [4.812, 10.078, 6.038], [5.362, 9.264, 10.262], [4.211, 4.187, 10.833], [10.369, 6.195, 12.005], [7.359, 8.971, 14.82], [6.309, 0.128, 6.232], [5.06, 5.32, 7.612], [3.472, 2.753, 10.924], [6.24, 6.792, 10.516], [3.422, 4.819, 9.572], [6.863, 2.955, 7.675], [2.055, 2.389, 7.001], [5.124, 1.487, 9.421], [3.823, 7.619, 11.709], [10.346, 6.828, 7.859], [1.585, 2.335, 8.559], [8.13, 5.674, 8.953], [10.393, 3.559, 12.252], [7.72, 1.33, 11.81], [7.182, 2.597, 12.702], [6.619, 6.899, 6.05], [0.033, 1.986, 11.854], [10.383, 1.853, 10.262], [6.193, 8.132, 12.665], [3.594, 10.123, 8.473], [2.75, 7.057, 6.213], [8.25, 4.889, 11.291], [5.824, 4.306, 10.457], [7.109, 10.452, 12.422], [6.418, 1.572, 5.473], [9.166, 7.465, 5.618], [9.271, 1.134, 12.334], [3.431, 10.082, 6.866], [10.021, 4.987, 6.108], [7.791, 7.989, 6.333], [2.642, 0.963, 6.503], [6.151, 4.342, 5.499], [6.517, 0.387, 7.817], [5.373, 7.972, 11.277], [3.528, 0.275, 11.14], [4.44, 0.036, 9.798], [7.484, 3.321, 14.143], [9.66, 3.036, 8.028], [7.073, 5.412, 10.272], [9.029, 7.041, 8.779], [10.364, 6.546, 6.248], [6.956, 3.012, 6.042], [6.589, 1.735, 8.702], [8.534, 3.008, 5.646], [9.867, 3.431, 6.453], [8.103, 0.221, 16.904], [7.441, 9.03, 13.209], [7.341, 9.453, 5.78], [6.032, 7.364, 24.521], [8.425, 9.113, 22.514], [3.225, 0.363, 24.469], [5.749, 5.959, 15.518], [5.704, 2.114, 22.71], [9.842, 0.36, 22.999], [6.032, 0.364, 24.521], [3.175, 9.114, 22.512], [7.924, 8.669, 16.817], [2.247, 8.951, 16.192], [9.849, 8.576, 15.927], [3.386, 1.855, 20.264], [8.115, 2.075, 20.327], [7.176, 9.113, 24.099], [0.654, 3.769, 17.418], [5.525, 3.996, 19.053], [4.59, 7.364, 22.994], [9.629, 3.969, 20.775], [2.906, 9.326, 20.283], [8.011, 6.47, 16.293], [6.841, 9.055, 18.676], [5.704, 5.613, 22.709], [3.174, 2.115, 22.512], [0.783, 0.36, 24.525], [3.174, 5.617, 22.512], [7.114, 0.436, 20.494], [8.473, 3.864, 24.473], [5.629, 7.487, 19.162], [1.928, 5.611, 24.099], [6.032, 3.865, 24.523], [0.453, 9.112, 22.711], [1.072, 6.908, 17.534], [7.177, 5.613, 24.1], [1.928, 2.111, 24.099], [5.948, 7.579, 16.977], [7.177, 2.112, 24.1], [0.782, 3.862, 24.527], [3.223, 3.863, 24.468], [9.336, 5.522, 18.718], [4.339, 7.429, 20.847], [8.424, 2.114, 22.515], [8.196, 5.658, 20.487], [4.248, 4.41, 15.048], [3.224, 7.364, 24.47], [9.84, 7.361, 23.0], [4.591, 3.864, 22.995], [7.05, 7.453, 20.72], [4.17, 3.926, 20.808], [9.586, 0.256, 20.775], [3.077, 5.786, 20.433], [0.452, 5.611, 22.713], [7.013, 3.846, 20.522], [8.781, 3.922, 16.784], [9.659, 7.208, 20.852], [0.452, 2.112, 22.714], [4.215, 8.812, 16.535], [1.864, 7.473, 20.481], [1.196, 5.307, 19.642], [0.784, 7.361, 24.524], [1.929, 9.11, 24.098], [9.84, 3.861, 23.0], [3.953, 8.591, 18.528], [8.474, 7.364, 24.474], [8.474, 0.362, 24.472], [4.371, 0.231, 20.868], [8.082, 9.203, 20.327], [4.592, 0.365, 22.996], [0.652, 0.689, 19.496], [5.703, 9.114, 22.709], [9.71, 2.184, 18.981], [8.424, 5.615, 22.514], [3.7, 2.186, 13.383], [0.317, 7.367, 19.224], [2.889, 9.581, 13.434], [0.917, 8.572, 11.767], [6.828, 2.333, 15.312], [0.941, 9.201, 19.162], [7.968, 5.234, 17.412], [4.292, 7.246, 15.221], [6.648, 1.306, 16.866], [2.596, 0.558, 18.86], [2.422, 8.246, 12.724], [0.044, 5.812, 15.387], [9.174, 8.34, 18.597], [3.293, 3.835, 13.854], [1.741, 0.407, 21.102], [0.283, 3.803, 19.216], [4.35, 2.53, 18.65], [5.27, 0.069, 16.57], [4.336, 5.711, 18.879], [1.487, 2.798, 19.865], [1.71, 7.308, 14.011], [0.924, 7.693, 15.799], [6.939, 2.344, 18.432], [6.909, 5.805, 18.913], [0.006, 4.049, 15.599], [6.831, 4.799, 14.229], [1.48, 1.466, 12.321], [6.201, 4.641, 17.018], [9.118, 3.354, 14.456]]}, "structure_after_r2SCAN": {"cell_angstrom": [10.5, 10.5, 30.0], "elements": "Si Si O O Si O Si O O O O O Si O O O Si O O O O Si O O Si O O O O O Si O O O O O O Si O O Si O O O Si O O O O O O Si O Si O O O Si O Si Si O Si Si Si Si Si O Si O Si O O O O Hf O Hf O O Hf O O Hf Hf Hf O Hf Hf O Hf O O O O O O O O Hf Hf O O O Hf Hf O Hf O O O O O Hf O O Hf Hf O O O Hf O O O O O Hf O O O Hf Hf O O O O Hf Hf Hf O O O O Ta O O O O V O Ta O V O O V O V O O O O O Ta O O Ta O O O O", "tags": "1110110010101001010011110011100110001110111001110010000001111010000001102221222211111211211112222121222122122211211222111121112111222122112121211111111111111111111111111111", "positions_angstrom": [[10.081, 7.791, 11.608], [9.944, 4.817, 11.307], [9.42, 7.774, 10.136], [8.092, 8.083, 7.94], [0.249, 2.99, 9.19], [8.977, 8.43, 12.593], [3.524, 4.917, 7.966], [3.116, 3.634, 7.021], [1.849, 3.736, 14.286], [4.098, 6.416, 5.474], [3.985, 4.72, 12.319], [0.769, 2.7, 6.045], [3.098, 1.561, 11.929], [2.774, 8.664, 6.444], [2.64, 6.227, 7.607], [7.568, 1.622, 10.075], [5.498, 5.743, 6.106], [0.188, 4.476, 9.875], [1.29, 6.825, 5.518], [4.812, 10.078, 6.038], [5.438, 9.267, 10.168], [4.271, 4.144, 10.782], [10.42, 6.222, 11.928], [7.434, 9.03, 14.638], [6.309, 0.128, 6.232], [5.06, 5.32, 7.612], [3.45, 2.754, 10.9], [6.261, 6.736, 10.427], [3.446, 4.813, 9.566], [6.863, 2.955, 7.675], [2.055, 2.389, 7.001], [5.137, 1.497, 9.43], [3.893, 7.607, 11.523], [10.346, 6.828, 7.859], [1.585, 2.335, 8.559], [8.13, 5.674, 8.953], [10.508, 3.589, 12.206], [7.776, 1.321, 11.71], [7.156, 2.544, 12.58], [6.619, 6.899, 6.05], [0.091, 1.997, 11.844], [10.41, 1.869, 10.258], [6.286, 8.105, 12.527], [3.594, 10.123, 8.473], [2.75, 7.057, 6.213], [8.301, 4.855, 11.262], [5.879, 4.237, 10.376], [7.174, 10.416, 12.224], [6.418, 1.572, 5.473], [9.166, 7.465, 5.618], [9.308, 1.165, 12.305], [3.431, 10.082, 6.866], [10.021, 4.987, 6.108], [7.791, 7.989, 6.333], [2.642, 0.963, 6.503], [6.151, 4.342, 5.499], [6.517, 0.387, 7.817], [5.449, 7.954, 11.152], [3.569, 0.258, 11.103], [4.476, 0.028, 9.768], [7.512, 3.286, 13.998], [9.66, 3.036, 8.028], [7.108, 5.361, 10.246], [9.029, 7.041, 8.779], [10.364, 6.546, 6.248], [6.956, 3.012, 6.042], [6.589, 1.735, 8.702], [8.534, 3.008, 5.646], [9.867, 3.431, 6.453], [8.031, 0.295, 16.727], [7.52, 9.037, 13.044], [7.341, 9.453, 5.78], [6.437, 7.26, 24.128], [8.829, 9.008, 22.121], [3.63, 0.259, 24.076], [5.906, 5.966, 15.265], [6.108, 2.009, 22.317], [10.246, 0.256, 22.606], [6.436, 0.26, 24.129], [3.58, 9.01, 22.119], [8.083, 8.774, 16.559], [2.374, 8.932, 15.893], [10.012, 8.627, 15.644], [3.8, 1.683, 19.808], [8.513, 2.061, 19.928], [7.581, 9.008, 23.706], [0.92, 3.763, 17.01], [5.929, 3.932, 18.761], [4.995, 7.259, 22.602], [10.004, 3.864, 20.336], [3.222, 9.191, 19.939], [8.219, 6.512, 15.975], [7.06, 9.012, 18.421], [6.108, 5.508, 22.316], [3.579, 2.01, 22.119], [1.188, 0.256, 24.132], [3.579, 5.512, 22.12], [7.486, 0.439, 20.124], [8.878, 3.76, 24.08], [5.911, 7.414, 18.832], [2.333, 5.506, 23.707], [6.437, 3.76, 24.13], [0.858, 9.008, 22.319], [1.282, 6.815, 17.149], [7.582, 5.508, 23.707], [2.332, 2.007, 23.706], [6.145, 7.578, 16.684], [7.582, 2.008, 23.707], [1.187, 3.757, 24.134], [3.628, 3.759, 24.075], [9.597, 5.632, 18.359], [4.652, 7.307, 20.486], [8.829, 2.01, 22.122], [8.513, 5.622, 20.139], [4.398, 4.369, 15.016], [3.629, 7.26, 24.078], [10.245, 7.257, 22.607], [4.996, 3.76, 22.602], [7.394, 7.382, 20.378], [4.504, 3.745, 20.329], [9.976, 0.173, 20.384], [3.368, 5.672, 20.046], [0.857, 5.507, 22.32], [7.356, 3.831, 20.278], [9.03, 3.956, 16.521], [10.016, 7.131, 20.499], [0.856, 2.007, 22.322], [4.357, 8.783, 16.23], [2.175, 7.355, 20.102], [1.499, 5.23, 19.232], [1.189, 7.257, 24.131], [2.334, 9.006, 23.706], [10.245, 3.757, 22.608], [4.192, 8.483, 18.214], [8.878, 7.259, 24.081], [8.878, 0.258, 24.079], [4.752, 0.093, 20.458], [8.399, 9.179, 19.995], [4.996, 0.26, 22.604], [1.016, 0.588, 19.076], [6.107, 9.01, 22.316], [10.122, 2.092, 18.567], [8.829, 5.511, 22.122], [3.843, 2.12, 13.316], [0.591, 7.306, 18.865], [3.006, 9.546, 13.305], [0.988, 8.61, 11.619], [6.792, 2.376, 15.184], [1.311, 9.109, 18.776], [8.214, 5.282, 17.088], [4.433, 7.219, 14.933], [6.548, 1.401, 16.766], [2.968, 0.486, 18.414], [2.523, 8.259, 12.514], [0.145, 5.788, 15.012], [9.463, 8.394, 18.3], [3.498, 3.799, 13.774], [2.149, 0.354, 20.672], [0.66, 3.687, 18.805], [5.034, 2.209, 18.136], [5.327, 0.039, 16.252], [4.622, 5.607, 18.518], [1.924, 2.723, 19.376], [1.874, 7.238, 13.739], [1.056, 7.685, 15.494], [7.448, 2.503, 18.161], [7.166, 5.726, 18.617], [0.121, 4.032, 15.253], [6.928, 4.791, 13.968], [1.527, 1.441, 12.312], [6.465, 4.646, 16.72], [9.143, 3.265, 14.257]]}, "run_times": ["melt and quench of 2 cells with the learned potential PET-MAD, 64 runs (172 atoms): 1,992 to 7,139 s each on 4 vCPUs (AMD EPYC, Intel Xeon).", "r²SCAN relaxation, 128 runs (172 atoms): 123 to 1,000 s each on 16 vCPUs (AMD EPYC, Intel Xeon).", "HSE06 single point, 4 runs (172 atoms): 624 to 1,039 s each on 16 vCPUs (AMD EPYC, Intel Xeon)."]}